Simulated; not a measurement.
{"material": "HfO2 with N on 3.12% of the anion sites and compensating vacancies on 1.56% of the O sites, stress-free", "series": ["Fluorite oxides with 2 N on anion sites and 1 anion vacancy, in a cell of 32 formula units, stress-free: the host changes", "HfO2 with 2n N on anion sites and n anion vacancies, in a cell of 32 formula units, stress-free: the number n changes"], "method": "Plane-wave PAW DFT in our DFT code, with static nuclei, in a neutral periodic cell of 32 formula units, Hf32O61N2. Structures were searched with the learned potential PET-MAD, which also proposed the steps, and relaxed on r²SCAN+rVV10's forces at the k-point (¼, ¼, ¼). Values in r²SCAN, PBEsol and LDA are each relaxed again in that functional, on its own lattice, and HSE06's are single points on the r²SCAN+rVV10 structures. Energies, gaps and charges are taken on four k-points that include Γ, after a search for lower electronic states, which also tries spin in the main method, and in the others if the gap is narrow. A gap is between the last filled and the first empty level there, a defect's included. The smooth cutoff is centred at 570 eV, or 510 eV in HSE06. The cell's edges are free and its angles held, but for the monoclinic phase's own. The polar phase's long axis is a, its polar and spacer layers alternate along b, and its polar axis is c. Space groups are those of the pure oxides. Each phase was tested for a plateau by relaxing its atoms further, towards 0.001 eV/Å, and then its cell if they moved, and any fall of over 0.5 meV per formula unit was kept. Coordinations are Hoppe's effective ones, with their weighted bond lengths. PET-MAD tried each compensating vacancy or guest anion on each site in turn, separately in each stress-free phase. The search for the tetragonal phase leans against forms in which Hf and Zr lose their eighth bond, and of two searches for a sevenfold phase, one that keeps it whole is preferred to one that half collapses. Two cells' levels are lined up by the mean electrostatic potential at their O atoms. There is no vibrational, surface or interface energy.", "known_errors": ["The checks against measurements give mean differences, for r²SCAN+rVV10 unless another method is named. Our marks were set beforehand. A value's is in brackets, and changes between compositions or stresses have to be within 50% of their size, with 80% going the right way.", "The polar phase's lattice constants, against measured ones of HfO2 with Ce, Y or Zr and of ZrO2: 0.6% off on 16 values (mark 1%). This met our marks.", "The HSE06 gap, against a film of Hf0.5Zr0.5O2: 6% too high on 1 value (mark 10%). This met our marks.", "The tetragonal phase's energy over the monoclinic's at 0 K, against the heats of that change in hot HfO2 and ZrO2: 28% too high on 2 values (mark 30%); the change is 98% off. This missed our marks.", "Whether the dopants with which one lab found a high remanent polarisation (Y, La, Sr, Ba, Nd, Sm and Er) favour polar over monoclinic HfO2, at 6.25%, more than those with a low one (Al, Ga, In, Mg, Co and Ni): 42 of 42 pairs go the right way. This met our marks. The order within either group wasn't tested.", "Which way HfO2's phases move with more Y, Sr, Ba, Mg or Ce, against experiment: 5 of 6 go the right way. This met our marks. The wrong one is Mg's.", "Other dopants weren't checked, nor the effects of vacancies or strain.", "VASP's r²SCAN+rVV10 differs by 6% on 23 energies (of 36 meV per formula unit on average).", "In undoped crystals, on 33 energies (of 47 meV per formula unit on average), the differences from the RPA are 6% for r²SCAN+rVV10, 33% for r²SCAN, 13% for PBEsol, 35% for LDA and 50% for HSE06.", "A doped cell's stress-free phases are searched twice, the second time harder. So a lower form may remain.", "Another quasi-random arrangement of the dopants changed 84 energies between phases by 24% on average, and 28 meV per formula unit at most."], "doubts": ["Some of these results are doubtful; see the notes after them."], "energy_over_the_polar_phase_meV_per_formula_unit": {"monoclinic (P2₁/c)": {"r²SCAN+rVV10": -53.0, "r²SCAN": -69.9, "PBEsol": -67.3, "LDA": -56.6, "HSE06": -78.5, "methods_agree_on_the_sign": "yes"}, "antipolar orthorhombic (Pbca)": {"r²SCAN+rVV10": -16.1, "r²SCAN": -13.0, "PBEsol": -13.5, "LDA": -14.9, "HSE06": -10.7, "methods_agree_on_the_sign": "yes"}, "tetragonal (P4₂/nmc)": {"r²SCAN+rVV10": 57.6, "r²SCAN": 59.5, "PBEsol": 54.4, "LDA": 48.4, "HSE06": 55.2, "methods_agree_on_the_sign": "yes"}, "non-polar orthorhombic (Pbcn)": {"r²SCAN+rVV10": 94.7, "r²SCAN": 50.8, "PBEsol": 90.6, "HSE06": 30.3, "methods_agree_on_the_sign": "yes among these, but there is no value in LDA"}}, "lowest_of_these": {"r²SCAN+rVV10": "monoclinic", "r²SCAN": "monoclinic", "PBEsol": "monoclinic", "LDA": "monoclinic", "HSE06": "monoclinic"}, "changes": {"from": "HfO2, stress-free", "the monoclinic (P2₁/c) phase's energy over the polar phase's, in meV per formula unit": {"r²SCAN+rVV10": -8.8, "r²SCAN": -8.2, "PBEsol": -6.5, "LDA": -7.0, "HSE06": -9.2, "methods_agree_on_the_sign": "yes"}, "the antipolar orthorhombic (Pbca) phase's energy over the polar phase's, in meV per formula unit": {"r²SCAN+rVV10": 3.7, "r²SCAN": 3.0, "PBEsol": 3.2, "LDA": 3.7, "HSE06": 2.7, "methods_agree_on_the_sign": "yes"}, "the tetragonal (P4₂/nmc) phase's energy over the polar phase's, in meV per formula unit": {"r²SCAN+rVV10": -23.7, "r²SCAN": -23.2, "PBEsol": -20.9, "LDA": -19.9, "HSE06": -22.0, "methods_agree_on_the_sign": "yes"}, "the non-polar orthorhombic (Pbcn) phase's energy over the polar phase's, in meV per formula unit": {"r²SCAN+rVV10": 28.8, "r²SCAN": 30.4, "PBEsol": 28.0, "HSE06": 34.4, "methods_agree_on_the_sign": "yes among these, but there is no value in LDA"}, "the polar phase's gap, in eV": {"r²SCAN+rVV10": -1.17, "r²SCAN": -1.1, "PBEsol": -0.96, "LDA": -0.98, "HSE06": -1.34, "methods_agree_on_the_sign": "yes"}, "the polar phase's last filled and first empty levels, in eV": {"HSE06": [0.38, -0.97]}}, "phases": {"polar orthorhombic (Pca2₁)": {"search": "PET-MAD relaxed 211 starts, of which 211 kept this phase, and r²SCAN+rVV10 refined 15.", "r²SCAN+rVV10": {"a_b_c_A": [5.227, 5.02, 5.062], "volume_per_cation_site_A3": 33.21, "by_element": {"Hf": {"coordination": 6.7, "bond_A": 2.131, "bader_charge_e": 2.71}, "O": {"coordination": 3.4, "bond_A": 2.13, "bader_charge_e": -1.37}, "N": {"coordination": 3.8, "bond_A": 2.119, "bader_charge_e": -1.74}}, "mean_anion_shifts_from_fluorite_A": {"tetragonal_along_a": 0.337, "polar_along_c": 0.274, "antipolar_along_c": 0.272}, "rms_shift_from_the_pure_phase_A": 0.08}, "r²SCAN": {"a_b_c_A": [5.242, 5.032, 5.077]}, "PBEsol": {"a_b_c_A": [5.224, 5.02, 5.06]}, "LDA": {"a_b_c_A": [5.178, 4.98, 5.016]}, "gap_eV": {"r²SCAN+rVV10": 3.81, "r²SCAN": 3.88, "PBEsol": 3.42, "LDA": 3.39, "HSE06": 4.8}, "lowest_sites_found": [{"what": "N", "bonded_sites": ["Hf", "Hf", "Hf", "Hf"], "nearest_vacancy_A": 4.2}, {"what": "anion vacancy", "bonded_sites": ["Hf", "Hf", "Hf"]}, {"what": "N", "bonded_sites": ["Hf", "Hf", "Hf", "Hf"], "nearest_vacancy_A": 2.5}]}, "monoclinic (P2₁/c)": {"search": "PET-MAD relaxed 211 starts, of which 211 kept this phase, and r²SCAN+rVV10 refined 11.", "r²SCAN+rVV10": {"a_b_c_A": [5.273, 5.103, 5.177], "angles_deg": [90.0, 90.0, 99.4], "volume_per_cation_site_A3": 34.36, "by_element": {"Hf": {"coordination": 6.7, "bond_A": 2.126, "bader_charge_e": 2.71}, "N": {"coordination": 3.8, "bond_A": 2.124, "bader_charge_e": -1.76}, "O": {"coordination": 3.4, "bond_A": 2.127, "bader_charge_e": -1.36}}}, "r²SCAN": {"a_b_c_A": [5.298, 5.123, 5.179], "angles_deg": [90.0, 90.0, 99.6]}, "PBEsol": {"a_b_c_A": [5.276, 5.106, 5.173], "angles_deg": [90.0, 90.0, 99.7]}, "LDA": {"a_b_c_A": [5.225, 5.06, 5.136], "angles_deg": [90.0, 90.0, 99.7]}, "gap_eV": {"r²SCAN+rVV10": 4.03, "r²SCAN": 4.08, "PBEsol": 3.6, "LDA": 3.56, "HSE06": 5.04}, "last_filled_and_first_empty_levels'_shifts_from_the_polar_phase_eV": {"HSE06": [-0.09, 0.16]}, "lowest_sites_found": [{"what": "N", "bonded_sites": ["Hf", "Hf", "Hf", "Hf"], "nearest_vacancy_A": 4.0}, {"what": "N", "bonded_sites": ["Hf", "Hf", "Hf", "Hf"], "nearest_vacancy_A": 2.5}, {"what": "anion vacancy", "bonded_sites": ["Hf", "Hf", "Hf"]}]}, "antipolar orthorhombic (Pbca)": {"search": "PET-MAD relaxed 211 starts, of which 210 kept this phase, and r²SCAN+rVV10 refined 18.", "r²SCAN+rVV10": {"a_b_c_A": [5.217, 4.997, 5.067], "volume_per_cation_site_A3": 33.02, "by_element": {"Hf": {"coordination": 6.8, "bond_A": 2.133, "bader_charge_e": 2.71}, "O": {"coordination": 3.4, "bond_A": 2.132, "bader_charge_e": -1.37}, "N": {"coordination": 3.8, "bond_A": 2.115, "bader_charge_e": -1.73}}}, "r²SCAN": {"a_b_c_A": [5.227, 5.012, 5.082]}, "PBEsol": {"a_b_c_A": [5.215, 4.996, 5.065]}, "LDA": {"a_b_c_A": [5.174, 4.955, 5.021]}, "gap_eV": {"r²SCAN+rVV10": 3.73, "r²SCAN": 3.82, "PBEsol": 3.34, "LDA": 3.29, "HSE06": 4.71}, "last_filled_and_first_empty_levels'_shifts_from_the_polar_phase_eV": {"HSE06": [0.05, -0.03]}, "lowest_sites_found": [{"what": "N", "bonded_sites": ["Hf", "Hf", "Hf", "Hf"], "nearest_vacancy_A": 4.1}, {"what": "N", "bonded_sites": ["Hf", "Hf", "Hf", "Hf"], "nearest_vacancy_A": 2.5}, {"what": "anion vacancy", "bonded_sites": ["Hf", "Hf", "Hf"]}]}, "tetragonal (P4₂/nmc)": {"search": "PET-MAD relaxed 227 starts, of which 225 kept this phase, and r²SCAN+rVV10 refined 18.", "r²SCAN+rVV10": {"a_b_c_A": [5.153, 5.07, 5.056], "volume_per_cation_site_A3": 33.02, "by_element": {"Hf": {"coordination": 6.6, "bond_A": 2.136, "bader_charge_e": 2.72}, "O": {"coordination": 3.3, "bond_A": 2.137, "bader_charge_e": -1.37}, "N": {"coordination": 3.9, "bond_A": 2.144, "bader_charge_e": -1.79}}, "rms_shift_from_the_pure_phase_A": 0.2, "share_of_Hf_and_Zr_with_eight_bonds_of_those_that_vacancies_allow": 0.68}, "r²SCAN": {"a_b_c_A": [5.177, 5.085, 5.068]}, "PBEsol": {"a_b_c_A": [5.145, 5.072, 5.055]}, "LDA": {"a_b_c_A": [5.087, 5.027, 5.013]}, "gap_eV": {"r²SCAN+rVV10": 4.4, "r²SCAN": 4.39, "PBEsol": 3.92, "LDA": 3.9, "HSE06": 5.4}, "last_filled_and_first_empty_levels'_shifts_from_the_polar_phase_eV": {"HSE06": [0.15, 0.75]}, "lowest_sites_found": [{"what": "N", "bonded_sites": ["Hf", "Hf", "Hf", "Hf"], "nearest_vacancy_A": 5.1}, {"what": "anion vacancy", "bonded_sites": ["Hf", "Hf", "Hf", "Hf"]}, {"what": "N", "bonded_sites": ["Hf", "Hf", "Hf", "Hf"], "nearest_vacancy_A": 2.6}]}, "non-polar orthorhombic (Pbcn)": {"search": "PET-MAD relaxed 211 starts, of which 211 kept this phase, and r²SCAN+rVV10 refined 18.", "r²SCAN+rVV10": {"a_b_c_A": [5.693, 4.92, 5.205], "volume_per_cation_site_A3": 36.45, "by_element": {"Hf": {"coordination": 5.7, "bond_A": 2.08, "bader_charge_e": 2.72}, "O": {"coordination": 2.9, "bond_A": 2.083, "bader_charge_e": -1.37}, "N": {"coordination": 2.8, "bond_A": 2.007, "bader_charge_e": -1.67}}}, "r²SCAN": {"a_b_c_A": [5.731, 4.917, 5.228]}, "PBEsol": {"a_b_c_A": [5.697, 4.922, 5.202]}, "gap_eV": {"r²SCAN+rVV10": 3.55, "r²SCAN": 3.59, "PBEsol": 3.29, "HSE06": 4.47}, "last_filled_and_first_empty_levels'_shifts_from_the_polar_phase_eV": {"HSE06": [0.14, -0.19]}, "lowest_sites_found": [{"what": "N", "bonded_sites": ["Hf", "Hf", "Hf"], "nearest_vacancy_A": 4.2}, {"what": "anion vacancy", "bonded_sites": ["Hf", "Hf", "Hf"]}, {"what": "N", "bonded_sites": ["Hf", "Hf", "Hf"], "nearest_vacancy_A": 4.0}]}}, "r²SCAN+rVV10_structure_of_the_polar_phase": {"cell_A": [[10.455, 0.0, 0.0], [0.0, 10.04, 0.0], [0.0, 0.0, 10.125]], "fractional_positions": {"Hf": "0.0151 0.0095 0.9989; 0.0164 0.0095 0.5008; 0.9822 0.2401 0.2492; 0.9831 0.2411 0.7498; 0.0169 0.5090 0.9994; 0.0191 0.5093 0.5009; 0.9883 0.7454 0.2518; 0.9826 0.7432 0.7531; 0.2343 0.0080 0.2495; 0.2336 0.0100 0.7504; 0.2684 0.2418 0.9993; 0.2670 0.2388 0.5001; 0.2345 0.5074 0.2479; 0.2327 0.5086 0.7478; 0.2649 0.7430 0.0006; 0.2680 0.7412 0.4967; 0.5161 0.0070 0.9995; 0.5137 0.0073 0.5005; 0.4722 0.2208 0.2637; 0.4847 0.2426 0.7504; 0.5126 0.5202 0.9840; 0.5173 0.5105 0.4991; 0.4876 0.7329 0.2462; 0.4816 0.7444 0.7445; 0.7324 0.0084 0.2503; 0.7331 0.0090 0.7516; 0.7634 0.2420 0.9984; 0.7649 0.2408 0.4987; 0.7498 0.5165 0.2574; 0.7353 0.5096 0.7492; 0.7615 0.7362 0.0078; 0.7668 0.7457 0.5026", "O": "0.1324 0.1484 0.1252; 0.1127 0.1451 0.3749; 0.1330 0.1448 0.6253; 0.1167 0.1466 0.8748; 0.0681 0.4080 0.1788; 0.1830 0.4086 0.4280; 0.0666 0.4096 0.6794; 0.1844 0.4115 0.9303; 0.1341 0.6451 0.1253; 0.1202 0.6439 0.3742; 0.1335 0.6459 0.6246; 0.1158 0.6450 0.8751; 0.0636 0.9128 0.1786; 0.1811 0.9078 0.4299; 0.0647 0.9119 0.6834; 0.1829 0.9120 0.9313; 0.3778 0.0998 0.1213; 0.3836 0.1058 0.6291; 0.3667 0.1066 0.8752; 0.3337 0.3452 0.1771; 0.4324 0.3428 0.4286; 0.3176 0.3406 0.6814; 0.4352 0.3405 0.9309; 0.3795 0.6020 0.1188; 0.3705 0.6021 0.3703; 0.3822 0.6048 0.6220; 0.3651 0.6094 0.8694; 0.3168 0.8361 0.1821; 0.4379 0.8326 0.4350; 0.3148 0.8412 0.6783; 0.4327 0.8395 0.9288; 0.6269 0.1498 0.1275; 0.6197 0.1428 0.3778; 0.6332 0.1462 0.6264; 0.6164 0.1428 0.8760; 0.6761 0.4052 0.4164; 0.5674 0.4115 0.6773; 0.6777 0.4076 0.9261; 0.6227 0.6478 0.3794; 0.6338 0.6451 0.6250; 0.6163 0.6500 0.8697; 0.5671 0.9071 0.1791; 0.6848 0.9126 0.4321; 0.5662 0.9123 0.6838; 0.6848 0.9095 0.9346; 0.8798 0.1055 0.1246; 0.8661 0.1065 0.3745; 0.8823 0.1063 0.6245; 0.8667 0.1061 0.8745; 0.8072 0.3423 0.1766; 0.9289 0.3452 0.4251; 0.8167 0.3417 0.6767; 0.9314 0.3407 0.9293; 0.8909 0.6079 0.1290; 0.8729 0.6106 0.3805; 0.8842 0.6057 0.6280; 0.8641 0.6045 0.8795; 0.8136 0.8358 0.1865; 0.9344 0.8419 0.4320; 0.8156 0.8406 0.6826; 0.9321 0.8388 0.9340", "N": "0.3667 0.1002 0.3762; 0.6282 0.6126 0.1282"}}, "notes_on_the_results": {"doubts": ["The cell that is listed as tetragonal is so only on average. It has distorted with the cell's own period, and only 68% of the Hf and Zr that could have eight bonds keep them. An undistorted tetragonal phase would lie higher.", "In LDA, the Pbcn phase relaxed to a structure nearer to the polar phase. It ended 0.08 Å rms from the pure polar phase, with 0 atoms over 0.7 Å from its sites, and 5% of the way to the antipolar phase."]}, "run_times": ["one phase's search with PET-MAD, and its r²SCAN+rVV10 relaxations in our DFT code, 10 runs (95 atoms): 716 to 4,534 s each on 8 vCPUs (AMD EPYC, Intel Xeon).", "tighter r²SCAN+rVV10 relaxations of the phases in our DFT code, 6 runs (95 atoms): 99 to 1,155 s each on 8 vCPUs (AMD EPYC, Intel Xeon).", "r²SCAN+rVV10 single points in our DFT code, with a search for lower electronic states and Bader charges (95 atoms): 1,700 s on 16 vCPUs (Intel Xeon).", "the phases, bands and saddle relaxed again in r²SCAN, in our DFT code, with steps from PET-MAD (95 atoms): 5,912 s on 8 vCPUs (Intel Xeon).", "tighter r²SCAN relaxations of the phases in our DFT code (95 atoms): 635 s on 8 vCPUs (Intel Xeon).", "r²SCAN single points in our DFT code, with a search for lower electronic states (95 atoms): 960 s on 8 vCPUs (AMD EPYC 9755).", "the phases, bands and saddle relaxed again in PBEsol, in our DFT code, with steps from PET-MAD (95 atoms): 5,527 s on 8 vCPUs (Intel Xeon).", "tighter PBEsol relaxations of the phases in our DFT code (95 atoms): 1,043 s on 8 vCPUs (Intel Xeon).", "PBEsol single points in our DFT code, with a search for lower electronic states (95 atoms): 170 s on 8 vCPUs (AMD EPYC).", "the phases, bands and saddle relaxed again in LDA, in our DFT code, with steps from PET-MAD (95 atoms): 4,505 s on 8 vCPUs (Intel Xeon).", "tighter LDA relaxations of the phases in our DFT code (95 atoms): 357 s on 8 vCPUs (Intel Xeon).", "LDA single points in our DFT code, with a search for lower electronic states (95 atoms): 307 s on 8 vCPUs (Intel Xeon).", "HSE06 single points in our DFT code, with a search for lower electronic states, 2 runs (95 atoms): 80 to 85 s each on one H100.", "r²SCAN+rVV10 single points in our DFT code, with a search for lower electronic states (95 atoms): 144 s on 16 vCPUs (Intel Xeon)."]}